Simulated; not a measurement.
{"formula": "Ba2In2Se5", "space_group": "Pbca", "property": "relaxed structure and ground state", "method": {"name": "vdW-DF-cx", "program": "VASP 6.6.1", "in_general": "The crystal is relaxed with density functional theory in VASP, a plane-wave PAW code, using vdW-DF-cx, a nonlocal van der Waals functional, with spin. DFT starts from a learned potential's guess (PET-MAD or PET-OMat) where that lies near the starting structure, and from the starting structure too where the guess goes far. A few collinear magnetic orders are tried wherever a moment survives, and the relaxation keeps the starting symmetry unless such an order lowers it. All this is at 0 K, for perfectly ordered crystals, without zero-point energy, spin–orbit coupling or a Hubbard U. VASP gives the energies, forces and stresses, and our own optimiser moves the atoms and the cell, with the stress corrected for the finite cutoff."}, "structure": {"cell": {"a": 12.2, "b": 13.579, "c": 13.074}, "sites": [["Ba", "8c", 0.0063, 0.1901, 0.0327], ["Ba", "8c", 0.2491, 0.6892, 0.7453], ["In", "8c", 0.0611, 0.5531, 0.1892], ["In", "8c", 0.2311, 0.028, 0.4649], ["Se", "8c", 0.0013, 0.7304, 0.214], ["Se", "8c", 0.0677, 0.5766, 0.8967], ["Se", "8c", 0.086, 0.0267, 0.8737], ["Se", "8c", 0.2278, 0.0443, 0.1484], ["Se", "8c", 0.2436, 0.2152, 0.4885]], "relaxed_in": "vdW-DF-cx", "starting_structure": "a measured one from the Crystallography Open Database", "before_relaxation": {"space_group": "Pbca", "cell": {"a": 12.225, "b": 13.657, "c": 13.182}, "sites": [["Ba", "8c", 0.0049, 0.1926, 0.0299], ["Ba", "8c", 0.2496, 0.6904, 0.744], ["In", "8c", 0.0602, 0.5511, 0.1957], ["In", "8c", 0.2281, 0.0267, 0.4651], ["Se", "8c", 0.0022, 0.7264, 0.2174], ["Se", "8c", 0.0675, 0.5734, 0.8928], ["Se", "8c", 0.0906, 0.0261, 0.876], ["Se", "8c", 0.2334, 0.0431, 0.1449], ["Se", "8c", 0.2403, 0.2113, 0.4874]]}}, "values": {"volume_Å3_per_atom": 30.08, "density_g_per_cm3": 5.51, "formation_energy_eV_per_atom": -1.285, "band_gap_eV": 1.35, "least_direct_gap_eV": 1.35, "magnetic_order": "none"}, "measured": ["Measured at an unlisted temperature: a = 12.225 Å, b = 13.657 Å and c = 13.182 Å (Eisenmann and Hofmann, Zeitschrift für anorganische und allgemeine Chemie 580, 151, 1990; COD 1539701). The relaxed volume is 1.6% smaller. In the measured cell, the relaxed fractional coordinates put every atom within 0.10 Å of its measured place."], "notes_on_the_results": {"notes": ["Relaxed Ba₂In₂Se₅: space group Pbca, 72 atoms in the primitive cell, 30.08 Å³ per atom, 5.51 g/cm³", "Neighbours: Ba1 has 8 Se at 3.19 to 3.67 Å. Ba2 has 8 Se at 3.24 to 3.84 Å [1 more Se at 4.57 Å]. In1 and In2 have 4 Se at 2.54 to 2.66 Å [InSe₄, with angles of 93 to 129°]. Se1 and Se5 have 1 In at 2.54 to 2.56 Å and 4 Ba at 3.22 to 3.44 Å. Se2 has 2 In at 2.60 and 2.61 Å (104° apart) and 2 Ba at 3.34 and 3.42 Å. Se3 has 2 In at 2.64 and 2.66 Å (113° apart) and 3 Ba (1 at 3.19, 1 at 3.38 and 1 at 3.43 Å). Se4 has 2 In at 2.63 and 2.64 Å (91° apart) and 3 Ba (1 at 3.42, 1 at 3.67 and 1 at 3.84 Å). The shortest In–In distance is 3.76 Å.", "Formation energy: −1.285 eV per atom, from bcc Ba (space group Im-3m), tetragonal In (space group I4/mmm) and trigonal Se (space group P3_121).", "Magnetism: no moments survive from a start with parallel spins.", "Band gap (vdW-DF-cx): 1.35 eV, direct, at Γ."]}, "run_times": {"this_calculation": ["The learned potential PET-MAD, first guess at the structure, which DFT may not use (72 atoms): 16 s on 4 vCPUs (Intel Xeon).", "VASP, vdW-DF-cx single point, 2 runs (72 atoms): 35 min (2 k-points, spin-polarised, light settings) and 92 min (3×3×3 k-mesh) on 32 vCPUs.", "The learned potential PET-OMat, finite-difference Hessian to precondition DFT's relaxation (72 atoms): 17 s on 4 vCPUs (Intel Xeon).", "VASP, vdW-DF-cx relaxation (72 atoms, 2 k-points, 5 steps): 71 min on 32 vCPUs (Intel Xeon).", "VASP, vdW-DF-cx single point with band energies (72 atoms, 4 k-points, bands at 47 k-points): 5.0 h on 32 vCPUs (Intel Xeon).", "Together these used 267 vCPU-hours."]}}